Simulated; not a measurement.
{"formula": "Y2ScZr3N6", "space_group": "C2/m", "property": "relaxed structure and formation energy", "method": {"name": "r²SCAN", "program": "dft", "known_error": "On compounds other than oxides and halides in our tests, it missed measured formation enthalpies by 0.06 eV per atom and volumes by 1.6% on average. Its competing phases and elements may have used any of our builds. Put on one zero, their energies agreed within 0.13 meV per atom in nine of ten, but about one magnetic run in fifty ended in another state."}, "notes": ["A learned potential took the relaxation's first steps, and DFT finished it. No distortion of lower symmetry was looked for, except any that an order of spins or orbitals brings, so the crystal may be unstable against one.", "The hull is built from a list of measured and predicted phases of these elements, in the same method. Most of those were relaxed by a learned potential and then loosely by DFT, which in a few left the potential's cell as it was.", "In our tests the cohesive energies of 22 transition metals missed by 0.4 eV per atom on average, and a compound carries its elements' errors in proportion.", "The states at the Fermi level are averaged over about 0.1 eV.", "A label such as Zr1 counts that element's sites, in the structure's order.", "Our list of phases has no other structure of this formula, so none was compared."], "structure": {"cell": {"a": 5.701, "b": 9.876, "c": 5.736, "beta": 109.35}, "sites": [["Y", "4g", 0, 0.3332, 0], ["Sc", "2a", 0, 0, 0], ["Zr", "2d", 0, 0.5, 0.5], ["Zr", "4h", 0, 0.1647, 0.5], ["N", "4i", 0.2374, 0, 0.737], ["N", "8j", 0.2498, 0.1623, 0.2628]], "relaxed_in": "r²SCAN", "before_relaxation": {"source": "a calculated one from the Alexandria database", "space_group": "C2/m", "cell": {"a": 5.74, "b": 9.926, "c": 5.771, "beta": 109.39}, "sites": [["Y", "4g", 0, 0.3332, 0], ["Sc", "2a", 0, 0, 0], ["Zr", "2d", 0, 0.5, 0.5], ["Zr", "4h", 0, 0.1648, 0.5], ["N", "4i", 0.2371, 0, 0.7384], ["N", "8j", 0.2493, 0.1621, 0.2614]]}}, "values": {"formation_energy_eV_per_atom": -1.997, "energy_above_hull_meV_per_atom": 21, "cohesive_energy_eV_per_atom": 6.84, "band_gap_eV": 0.0, "states_at_fermi_level_per_eV_per_atom": 0.24, "unenhanced_sommerfeld_coefficient_mJ_per_K2_per_mol_of_atoms": 0.58, "density_g_per_cm3": 6.33, "volume_Å3_per_atom": 12.7, "magnetic_order": "none", "dimensions_of_bonding": 3, "is_polar": false, "nearest_neighbours_Å": {"Zr–N": 2.26, "Sc–N": 2.33, "Y–N": 2.39}, "neighbours": {"Y": "6 N at 2.39 Å, 3 Y at 3.29 Å, 3 Sc at 3.29 Å and 6 Zr (4 at 3.31 and 2 at 3.32 Å) [YN₆ octahedron]", "Sc": "6 N (4 at 2.33 and 2 at 2.34 Å), 6 Y at 3.29 Å and 6 Zr (4 at 3.30 and 2 at 3.31 Å) [ScN₆ octahedron, angles 87 to 93°]", "Zr1": "6 N (4 at 2.27 and 2 at 2.33 Å), 6 Zr (4 at 3.28 and 2 at 3.31 Å), 2 Sc at 3.31 Å and 4 Y at 3.31 Å [ZrN₆ octahedron]", "Zr2": "6 N (2 at 2.26, 2 at 2.27 and 2 at 2.35 Å), 6 Zr (1 at 3.25, 2 at 3.28 and 3 at 3.31 Å), 2 Sc at 3.30 Å and 4 Y (2 at 3.31 and 2 at 3.32 Å) [ZrN₆ octahedron, angles 87 to 93°]", "N1": "3 Zr (2 at 2.26 and 1 at 2.33 Å), 1 Sc at 2.34 Å and 2 Y at 2.39 Å", "N2": "3 Zr (2 at 2.27 and 1 at 2.35 Å), 1 Sc at 2.33 Å and 2 Y at 2.39 Å"}, "lowest_mixture_of_other_formulas": [{"formula": "YZrN2", "space_group": "R-3m", "share_of_atoms": 0.667, "formation_energy_eV_per_atom": -1.974, "structure_is_from": "Alexandria"}, {"formula": "ScZrN2", "space_group": "P4/mmm", "share_of_atoms": 0.333, "formation_energy_eV_per_atom": -2.106, "structure_is_from": "OQMD"}], "energy_above_that_mixture_meV_per_atom": 21}, "notes_on_the_results": {"notes": ["Through its 6 N, Y shares edges with 3 Y, 3 Sc and 6 Zr, and corners with 6 Zr. Through its 6 N, Sc shares edges with 6 Y and 6 Zr, and corners with 6 Zr. Through its 6 N, each Zr shares edges with 4 Y, 2 Sc and 6 Zr, and corners with 4 Y and 2 Sc.", "The formation energy is relative to hcp Y (ferromagnetic in r²SCAN, unlike the real metal; the moments lower that metal by about 40 meV per Y atom), hcp Sc (ferromagnetic in r²SCAN, unlike the real metal; the moments lower that metal by about 40 meV per Sc atom), ω-Zr (lower in r²SCAN than its usual form) and N₂ molecules.", "No lower state came from starting with parallel spins."]}, "run_times": {"relaxation_and_ground_state": ["The learned potential PET-MAD, first guess at the structure, which DFT may not use (12 atoms): 14 s on 4 vCPUs (AMD EPYC).", "r²SCAN single point, 2 runs (12 atoms): 12 s (6×6×6 k-mesh, light settings) and 15 s (63 k-points, spin-polarised) on 4 vCPUs (AMD EPYC).", "r²SCAN single point, 3 runs (12 atoms): from 8 s (6×6×6 k-mesh, spin-polarised, light settings) to 12 s (576 k-points) on 16 vCPUs (AMD EPYC), summing to 29 s.", "r²SCAN relaxation (12 atoms, 256 k-points, 5 steps): 13 s on 16 vCPUs (AMD EPYC).", "r²SCAN single point with band energies (12 atoms, 288 k-points, bands at 454 k-points): 30 s on 16 vCPUs (Intel Xeon).", "Together these used 22 vCPU-minutes."]}}